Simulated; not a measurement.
{"formula": "RhZn", "space_group": "Pm-3m", "property": "electron–phonon coupling and superconductivity", "method": {"name": "Harmonic phonons and their coupling to the electrons by linear response in r²SCAN, without spin–orbit coupling, and then the isotropic Eliashberg equations, with an assumed μ* of 0.13, the conventional value (arXiv:cond-mat/9604124), which we take at the phonons' root mean square energy", "program": "dft", "known_error": "In our tests on 39 superconductors it gave 0.3 to 5.5 times the measured transition temperature, and typically 1.3 times, on 20 its λ was typically 1.5 times the value inferred from experiment, and a few metals that hardly superconduct, or don't, got transitions of up to 12 K."}, "notes": ["The mesh of phonons stands for a supercell 13 Å wide. The electrons' smearing of 0.4 eV, with which the phonons were calculated, can hide a weak charge-density wave. For the sums over the Fermi surface, the phonons and their coupling were interpolated onto a much denser mesh.", "With an eighth of the points on the mesh for the Fermi surface, λ comes out within 1%. The full mesh's density of states is within 3% of the converged one. The phonons' own mesh wasn't refined. At q = (0.5, 0, 0) and q = (0.5, 0.5, 0) in the reciprocal axes of the cell that is given, where a distortion would double the primitive cell, the phonons are merely interpolated, so an instability there could be missed.", "A transition temperature of zero means that none was found down to 0.1 K."], "values": {"electron_phonon_coupling_lambda": 0.21, "lambda_by_the_element_that_moves": {"Rh": 0.13, "Zn": 0.08}, "three_lowest_branches_share_of_lambda_percent": 85, "most_strongly_coupled_share_of_the_zone_that_gives_half_of_lambda_percent": 36, "superconducting_temperature_K": 0.0, "superconducting_temperature_at_other_mu_star_K": {"0.10": 0, "0.16": 0}, "superconducting_temperature_anisotropic_K": 0.0, "sommerfeld_coefficient_with_phonon_enhancement_mJ_per_K2_per_mol_of_formula_units": 2.5, "states_of_both_spins_at_fermi_level_per_eV_per_atom": 0.45, "plasma_energy_eV": 7.3, "root_mean_square_fermi_speed_1e6_m_per_s": 0.78, "coupling_weighted_logarithmic_mean_phonon_energy_meV": 14, "coupling_weighted_root_mean_square_phonon_energy_meV": 16, "lambda_times_mean_square_phonon_energy_meV2": 56, "phonon_energy_below_which_half_of_lambda_lies_meV": 14, "highest_phonon_energy_meV": 32}, "structure": {"cell": {"a": 2.985}, "sites": [["Rh", "1a", 0, 0, 0], ["Zn", "1b", 0.5, 0.5, 0.5]], "relaxed_in": "r²SCAN", "starting_structure": "a calculated one from the Materials Project"}, "ground_state": {"method": "r²SCAN", "program": "dft", "energy_above_hull_meV_per_atom": 0, "magnetic_order": "none"}, "run_times": {"this_property": ["r²SCAN single point (2 atoms, 500 k-points): 2 s on 4 vCPUs (Intel Xeon 6975P-C).", "r²SCAN relaxation, 2 runs (2 atoms): 4 s (3,456 k-points, 4 steps) and 5 s (8,788 k-points, 2 steps) on 4 vCPUs (AMD EPYC).", "r²SCAN DFPT electron–phonon coupling with its ground state, Boltzmann resistivity and Eliashberg equations (2 atoms, 1,458 k-points, 54-point q-mesh, 27,648-point fine k- and q-mesh): 3.6 min on 16 vCPUs (Intel Xeon).", "Together these used 59 vCPU-minutes."]}}